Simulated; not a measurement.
{"formula": "NaYbNiWO6", "space_group": "P2_1", "property": "magnetic ground state among collinear orders", "method": {"name": "r²SCAN+U (U = 2.4 eV on Ni and 3 eV on W)", "program": "dft", "known_error": "On oxides and halides with a U in our tests, it told rightly whether a magnet has a net moment or is an antiferromagnet in 158 of 184, missed measured ordered moments by 0.3 μB on average, and gave an order to 10 of 11 that really have none."}, "notes": ["The moments are spins alone, and a site's is that within a sphere whose radius is about 0.4 of its atom's shortest bond.", "A label such as O2 counts that element's sites, in the structure's order.", "The values with spin–orbit coupling rest on a further run, with no atom moved and the spins started along c. All the others leave it out.", "r²SCAN binds trivalent Yb too weakly, by about 0.6 eV for each Yb atom beyond its usual error, and divalent YbCl₂ by 0.4, in our tests against measurement. It also puts Yb's filled 4f levels too high, which narrows the gap of a compound of divalent Yb or closes it.", "Beside the open 4f shell of trivalent Ce, Eu or Yb, the gap in r²SCAN+U usually opens at the 4f levels, and was 4 to 8 times too narrow in our tests on five oxides."], "caution": "Some of these results are doubtful; see the notes after them.", "values": {"magnetic_order": "antiferromagnetic", "kind_of_order_is_decided_in_this_method": true, "net_moment_μB_per_formula_unit": 0.0, "site_moments_μB": {"Yb": [0.93, -0.93], "Ni": [1.7, -1.7], "O2": [0.04, -0.04], "O3": [0.04, -0.04]}, "with_spin_orbit": {"sizes_of_spin_moments_μB": {"Yb": 0.86, "Ni": 1.7}}, "without_it_on_the_same_k_points": {"sizes_of_spin_moments_μB": {"Yb": 0.93, "Ni": 1.7}}, "list_of_orders": [{"order": "the ground state's order (spins opposed in all of the Ni–Ni pairs at 5.28 Å, half at 5.42 Å, none of the Yb–Yb pairs at 3.72 Å, all of the Ni–Yb pairs at 3.08 Å and none at 6.28 Å)", "energy_meV_per_magnetic_atom": -3.1}, {"order": "spins opposed in all of the Ni–Ni pairs at 5.28 Å, half at 5.42 Å, all of the Yb–Yb pairs at 3.72 Å, none of the Ni–Yb pairs at 3.08 Å and all at 6.28 Å", "energy_meV_per_magnetic_atom": -2.9}, {"order": "spins opposed in all of the Ni–Ni pairs at 5.28 Å, half at 5.42 Å, none of the Yb–Yb pairs at 3.72 Å, none of the Ni–Yb pairs at 3.08 Å and all at 6.28 Å", "energy_meV_per_magnetic_atom": -2.4}, {"order": "Ni opposed to Yb (spins opposed in none of the Ni–Ni pairs at 5.28 Å, none at 5.42 Å, none of the Yb–Yb pairs at 3.72 Å, all of the Ni–Yb pairs at 3.08 Å and all at 6.28 Å)", "energy_meV_per_magnetic_atom": -0.6}, {"order": "parallel spins", "energy_meV_per_magnetic_atom": 0}]}, "structure": {"cell": {"a": 5.284, "b": 5.485, "c": 7.717, "beta": 89.93}, "sites": [["Na", "2a", 0.2458, 0, -0.0014], ["Yb", "2a", 0.2628, 0.8934, 0.4992], ["Ni", "2a", 0.2496, 0.4549, 0.2509], ["W", "2a", 0.2401, 0.46, 0.7643], ["O", "2a", 0.0583, 0.7832, 0.2218], ["O", "2a", 0.0791, 0.7635, 0.782], ["O", "2a", 0.1397, 0.499, 0.5034], ["O", "2a", 0.3285, 0.4296, 0.9905], ["O", "2a", 0.4353, 0.1781, 0.6829], ["O", "2a", 0.4613, 0.1508, 0.3148]], "relaxed_in": "r²SCAN+U (U = 2.4 eV on Ni and 3 eV on W)", "starting_structure": "a calculated one from the Open Quantum Materials Database"}, "ground_state": {"method": "r²SCAN+U", "program": "dft", "energy_above_hull_meV_per_atom": 19}, "notes_on_the_results": {"notes": ["By their coarse meshes of k-points, the list's energies can be several meV off.", "Ni spins are opposed in all of the Ni–Ni pairs at 5.28 Å and in half at 5.42 Å. Yb spins are parallel out to 3.72 Å, and opposed in all of the Yb–Yb pairs at 3.90 Å and in all at 5.28 Å. The spins form alternating (1 0 −1) layers, 1.0 to 2.3 Å apart.", "This is the lowest state found from 19 collinear starts. The list's distances and energies, per Yb or Ni atom, are from rougher runs with fewer k-points, on the structure relaxed from parallel spins. With the full k-points, and relaxed only where that promised a gain, this state lies 2.6 meV per Yb or Ni atom below parallel spins. Relaxing this order promised next to no gain, so its structure is the one to which the parallel start relaxed. The list leaves out further states, from −2.1 up."]}}